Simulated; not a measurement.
{"formula": "Rb3CoO2", "space_group": "Pnma", "property": "phonon spectrum", "method": {"name": "harmonic phonons by finite displacements in r²SCAN", "program": "The DFT code for the forces and phonopy 4.13 for the interpolation, with our own scripts for the force constants and sums", "known_error": "In our tests of r²SCAN on magnetic insulators, mostly with a U, the highest optical frequency at Γ, without any longitudinal shift, was typically 1% from the measured one and at worst 35% (17 crystals), and the entropy, which lacks the spins' part, up to 22% too low (4)."}, "notes": ["The force constants are from frozen waves at 8 distinct wavevectors, on a superlattice that is at least 12 Å across.", "The LO–TO splitting is from Born charges and ε∞ found by perturbation theory with PBEsol+U, on the crystal as relaxed in PBEsol+U, with a U of 3.32 eV on Co, so the longitudinal modes and the highest frequency are less sure than the rest.", "The optical frequencies at Γ are without the shift of the longitudinal modes.", "The sums over the modes are given whether or not the crystal survives to each temperature, and leave out anharmonicity, thermal expansion and the spins' part.", "An instability between the calculated wavevectors could be missed, as could a weak one to a uniform strain.", "The Debye temperature is that of a Debye spectrum with the same mean frequency, and can lie far from the usual one, which rests on the sound waves.", "The dispersion's lines are in the reciprocal axes of the conventional cell, and run from Γ up to the wave that doubles the primitive cell. A point with * is interpolated, which is least sure for the lowest branches, and can make a real mode imaginary. At ζ = 0 the longitudinal modes have their shift for that direction.", "Wavevectors q are in the reciprocal axes of the conventional cell.", "The remaining notes are on the crystal's structure and ground state.", "r²SCAN can choose the wrong magnetic order, or give one to a crystal that really has none."], "caution": "The crystal's structure or ground state is in some doubt; see the notes after the results.", "structure": {"cell": {"a": 12.318, "b": 7.671, "c": 6.193}, "sites": [["Rb", "4c", 0.1022, 0.25, 0.2227], ["Rb", "8d", 0.1367, 0.0007, 0.6848], ["Co", "4c", 0.3808, 0.25, 0.6952], ["O", "4c", 0.2851, 0.25, 0.4862], ["O", "4c", 0.4703, 0.25, 0.9139]], "relaxed_in": "r²SCAN", "starting_structure": "a measured one from the Crystallography Open Database"}, "values": {"has_imaginary_modes": false, "highest_frequency_cm-1": 754, "optical_frequencies_at_gamma_cm-1": [22, 29, 32, 42, 42, 49, 49, 55, 58, 61, 64, 67, 71, 71, 74, 74, 80, 82, 83, 85, 85, 85, 86, 88, 88, 91, 93, 95, 100, 100, 106, 110, 110, 114, 116, 118, 120, 123, 124, 126, 127, 128, 129, 131, 135, 141, 144, 145, 151, 178, 197, 198, 224, 225, 227, 235, 235, 238, 240, 247, 248, 626, 634, 639, 641, 698, 698, 719, 720], "highest_longitudinal_frequency_at_gamma_cm-1": 754, "frequencies_at_zone_boundary_cm-1": {"q = (0, 0, 1/2)": [13, 13, 28, 28, 38, 38, 38, 38, 54, 54, 59, 59, 66, 66, 70, 70, 74, 74, 75, 75, 77, 77, 83, 83, 84, 84, 90, 90, 94, 94, 94, 94, 103, 103, 111, 111, 114, 114, 121, 121, 123, 123, 128, 128, 131, 131, 134, 134, 144, 144, 171, 171, 178, 178, 198, 198, 227, 227, 232, 232, 236, 236, 253, 253, 629, 629, 654, 654, 701, 701, 729, 729], "q = (1/2, 0, 1/2)": [17, 17, 25, 25, 34, 34, 39, 39, 55, 55, 64, 64, 66, 66, 70, 70, 74, 74, 75, 75, 80, 80, 81, 81, 88, 88, 89, 89, 89, 89, 92, 92, 103, 103, 112, 112, 114, 114, 120, 120, 127, 127, 129, 129, 129, 129, 135, 135, 142, 142, 178, 178, 183, 183, 185, 185, 229, 229, 231, 231, 238, 238, 253, 253, 632, 632, 649, 649, 708, 708, 723, 723], "q = (1/2, 0, 0)": [18, 18, 23, 23, 33, 33, 42, 42, 42, 42, 52, 52, 62, 62, 66, 66, 74, 74, 76, 76, 84, 84, 88, 88, 89, 89, 89, 89, 96, 96, 97, 97, 100, 100, 112, 112, 116, 116, 117, 117, 124, 124, 130, 130, 130, 130, 137, 137, 144, 144, 158, 158, 186, 186, 214, 214, 225, 225, 237, 237, 244, 244, 245, 245, 629, 629, 641, 641, 707, 707, 725, 725], "q = (1/2, 1/2, 0)": [28, 28, 28, 28, 38, 38, 38, 38, 55, 55, 55, 55, 64, 64, 64, 64, 73, 73, 73, 73, 80, 80, 80, 80, 91, 91, 91, 91, 99, 99, 99, 99, 104, 104, 104, 104, 122, 122, 122, 122, 126, 126, 126, 126, 133, 133, 133, 133, 156, 156, 156, 156, 198, 198, 198, 198, 232, 232, 232, 232, 243, 243, 243, 243, 632, 632, 632, 632, 708, 708, 708, 708], "q = (0, 1/2, 0)": [29, 29, 34, 34, 35, 35, 44, 44, 51, 51, 57, 57, 57, 57, 62, 62, 69, 69, 74, 74, 82, 82, 85, 85, 90, 90, 90, 90, 97, 97, 97, 97, 106, 106, 110, 110, 119, 119, 122, 122, 124, 124, 128, 128, 128, 128, 142, 142, 146, 146, 156, 156, 200, 200, 202, 202, 230, 230, 232, 232, 243, 243, 243, 243, 631, 631, 635, 635, 698, 698, 716, 716], "q = (0, 1/2, 1/2)": [30, 30, 33, 33, 46, 46, 47, 47, 51, 51, 59, 59, 59, 59, 67, 67, 71, 71, 73, 73, 78, 78, 81, 81, 82, 82, 90, 90, 96, 96, 99, 99, 108, 108, 111, 111, 120, 120, 122, 122, 123, 123, 126, 126, 126, 126, 142, 142, 156, 156, 164, 164, 171, 171, 205, 205, 228, 228, 230, 230, 240, 240, 249, 249, 631, 631, 646, 646, 703, 703, 720, 720], "q = (1/2, 1/2, 1/2)": [31, 31, 31, 31, 49, 49, 49, 49, 54, 54, 54, 54, 63, 63, 63, 63, 66, 66, 66, 66, 85, 85, 85, 85, 91, 91, 91, 91, 93, 93, 93, 93, 107, 107, 107, 107, 123, 123, 123, 123, 126, 126, 126, 126, 130, 130, 130, 130, 161, 161, 161, 161, 188, 188, 188, 188, 229, 229, 229, 229, 246, 246, 246, 246, 638, 638, 638, 638, 712, 712, 712, 712]}, "dispersion_cm-1": {"(ζ, 0, 0)": {"ζ = 0": [0, 0, 0, 22, 29, 32, 42, 43, 49, 49, 55, 58, 61, 65, 67, 71, 71, 74, 74, 80, 82, 83, 85, 85, 86, 86, 88, 88, 91, 93, 97, 100, 100, 105, 110, 110, 114, 118, 118, 120, 124, 126, 127, 129, 129, 131, 135, 141, 145, 145, 151, 164, 178, 197, 198, 224, 225, 229, 235, 238, 240, 244, 247, 248, 626, 634, 639, 641, 698, 719, 720, 724], "ζ = 1/4*": [9, 12, 20, 23, 29, 32, 39, 42, 46, 48, 54, 61, 61, 61, 64, 68, 73, 74, 77, 80, 81, 83, 83, 84, 87, 90, 91, 92, 92, 94, 94, 99, 100, 103, 110, 113, 115, 115, 117, 119, 124, 125, 127, 129, 131, 131, 135, 138, 142, 149, 151, 162, 181, 191, 205, 223, 224, 225, 237, 237, 241, 244, 246, 247, 627, 632, 640, 641, 700, 714, 724, 725], "ζ = 1/2": [18, 18, 23, 23, 33, 33, 42, 42, 42, 42, 52, 52, 62, 62, 66, 66, 74, 74, 76, 76, 84, 84, 88, 88, 89, 89, 89, 89, 96, 96, 97, 97, 100, 100, 112, 112, 116, 116, 117, 117, 124, 124, 130, 130, 130, 130, 137, 137, 144, 144, 158, 158, 186, 186, 214, 214, 225, 225, 237, 237, 244, 244, 245, 245, 629, 629, 641, 641, 707, 707, 725, 725]}, "(0, ζ, 0)": {"ζ = 0": [0, 0, 0, 22, 29, 32, 42, 43, 49, 54, 55, 58, 61, 65, 67, 71, 73, 74, 74, 80, 82, 83, 85, 85, 86, 88, 88, 89, 91, 93, 95, 100, 100, 105, 110, 110, 114, 116, 118, 123, 124, 126, 127, 129, 129, 131, 135, 141, 145, 145, 151, 161, 178, 197, 198, 224, 227, 235, 235, 238, 240, 240, 247, 248, 626, 634, 639, 641, 698, 698, 719, 720], "ζ = 1/4*": [17, 19, 28, 29, 30, 37, 41, 43, 48, 50, 57, 58, 62, 62, 65, 67, 68, 68, 74, 80, 81, 81, 83, 85, 87, 89, 90, 94, 94, 96, 97, 98, 102, 108, 109, 110, 118, 120, 120, 121, 123, 124, 126, 127, 129, 129, 141, 142, 146, 148, 149, 160, 184, 198, 200, 221, 226, 233, 233, 234, 241, 241, 246, 246, 627, 634, 637, 638, 698, 698, 717, 718], "ζ = 1/2": [29, 29, 34, 34, 35, 35, 44, 44, 51, 51, 57, 57, 57, 57, 62, 62, 69, 69, 74, 74, 82, 82, 85, 85, 90, 90, 90, 90, 97, 97, 97, 97, 106, 106, 110, 110, 119, 119, 122, 122, 124, 124, 128, 128, 128, 128, 142, 142, 146, 146, 156, 156, 200, 200, 202, 202, 230, 230, 232, 232, 243, 243, 243, 243, 631, 631, 635, 635, 698, 698, 716, 716]}, "(0, 0, ζ)": {"ζ = 0": [0, 0, 0, 22, 29, 32, 42, 43, 49, 49, 55, 58, 61, 65, 67, 71, 71, 74, 74, 80, 82, 83, 85, 85, 85, 86, 88, 88, 92, 93, 95, 100, 100, 107, 110, 110, 114, 116, 118, 120, 123, 124, 127, 129, 129, 131, 135, 141, 145, 145, 151, 167, 178, 197, 198, 224, 225, 227, 235, 235, 240, 244, 247, 248, 626, 634, 639, 641, 698, 698, 719, 754], "ζ = 1/4*": [15, 20, 20, 23, 34, 39, 41, 46, 46, 46, 55, 60, 60, 64, 67, 67, 71, 76, 77, 78, 79, 83, 85, 86, 86, 88, 88, 90, 91, 93, 95, 95, 101, 103, 108, 109, 116, 117, 121, 122, 122, 122, 125, 128, 129, 131, 134, 138, 140, 156, 165, 165, 184, 184, 187, 216, 224, 226, 235, 236, 236, 242, 250, 252, 627, 632, 642, 652, 699, 700, 720, 745], "ζ = 1/2": [13, 13, 28, 28, 38, 38, 38, 38, 54, 54, 59, 59, 66, 66, 70, 70, 74, 74, 75, 75, 77, 77, 83, 83, 84, 84, 90, 90, 94, 94, 94, 94, 103, 103, 111, 111, 114, 114, 121, 121, 123, 123, 128, 128, 131, 131, 134, 134, 144, 144, 171, 171, 178, 178, 198, 198, 227, 227, 232, 232, 236, 236, 253, 253, 629, 629, 654, 654, 701, 701, 729, 729]}}, "density_of_states": {"bin_width_cm-1": 40, "percent_of_modes": [8, 21, 23, 18, 6, 8, 4, 0, 0, 0, 0, 0, 0, 0, 0, 4, 2, 4, 1]}, "mean_frequency_cm-1": 177, "mean_frequency_by_element_cm-1": {"Rb": 79, "Co": 192, "O": 315}, "debye_temperature_of_the_mean_frequency_K": 339, "widest_gap_cm-1": 373, "branch_groups": [{"branches": 64, "range_cm-1": [0, 253], "kinetic_energy_percent": {"Rb": 56, "O": 27, "Co": 17}}, {"branches": 4, "range_cm-1": [626, 655], "kinetic_energy_percent": {"O": 99}}, {"branches": 4, "range_cm-1": [698, 754], "kinetic_energy_percent": {"O": 67, "Co": 33}}], "zero_point_energy_meV_per_atom": 32.9, "vibrational_free_energy_meV_per_atom": {"50 K": 31, "100 K": 25, "200 K": -1, "298 K": -37, "600 K": -190, "1000 K": -452}, "vibrational_entropy_J_per_K_mol_atoms": {"50 K": 7.6, "100 K": 17.5, "200 K": 31.0, "298 K": 39.8, "600 K": 56.3, "1000 K": 68.8}, "isochoric_heat_capacity_J_per_K_mol_atoms": {"50 K": 11.0, "100 K": 17.4, "200 K": 21.2, "298 K": 22.7, "600 K": 24.2, "1000 K": 24.7}, "isochoric_specific_heat_at_298_K_J_per_g_K": 0.392, "mean_on_site_force_constant_N_per_m": {"Rb": 38, "Co": 253, "O": 141}, "rms_displacement_along_one_axis_at_298_K_Å": {"Rb": 0.177, "Co": 0.129, "O": 0.164}, "rms_displacement_along_one_axis_at_0_K_Å": {"Rb": 0.057, "Co": 0.05, "O": 0.075}, "rms_displacement_by_axis_at_298_K_Å": {"Rb": {"a": 0.158, "b": 0.202, "c": 0.167}, "Co": {"a": 0.124, "b": 0.134, "c": 0.13}, "O": {"a": 0.147, "b": 0.191, "c": 0.149}}}, "ground_state": {"method": "r²SCAN", "program": "dft", "energy_above_hull_meV_per_atom": 0, "magnetic_order": "antiferromagnetic"}, "notes_on_the_results": {"notes": ["The zone's boundary is listed only where a wave doubles the cell. The softest mode there has 93% of its kinetic energy on Rb. Rb moves furthest.", "The forces are those of its calculated antiferromagnetic order at 0 K.", "The remaining notes are on the crystal's structure and ground state.", "Without a U, the gap in r²SCAN of a compound with moments on an open d shell can be several times too narrow."]}, "run_times": {"this_property": ["r²SCAN single point, 92 runs (spin-polarised): from 62 s (24 atoms, 64 k-points) to 9.9 min (48 atoms, 32 k-points) on 16 vCPUs, summing to 8.4 h.", "PBEsol+U single point, 4 runs (24 atoms, spin-polarised): from 20 s (12 k-points, light settings) to 36 s (18 k-points) on 4 vCPUs (AMD EPYC), summing to 1.9 min.", "PBEsol+U single point (24 atoms, 90 k-points, spin-polarised): 36 s on 16 vCPUs (AMD EPYC).", "PBEsol+U search for the lowest filling of the orbitals, 2 runs (24 atoms, 4 k-points, spin-polarised, light settings): 20 to 50 s each on 4 vCPUs (AMD EPYC).", "PBEsol+U relaxation (24 atoms, 18 k-points, spin-polarised, 5 steps): 18 s on 16 vCPUs (AMD EPYC).", "PBEsol+U single point with band energies, 3 runs (24 atoms, 90 k-points, spin-polarised): from 43 s (bands at 13 k-points) to 58 s (bands at 60 k-points) on 16 vCPUs (AMD EPYC), summing to 2.6 min.", "PBEsol+U DFPT permittivity and Born charges with their ground state (24 atoms, 36 k-points, 144-point k-mesh for the field's response in a reduced basis, spin-polarised): 6.8 min on 16 vCPUs (AMD EPYC).", "phonopy, phonon spectrum and thermal properties from given force constants (24 atoms): 3 s on 4 vCPUs (AMD EPYC).", "phonopy, phonon density of states from given force constants (24 atoms): 2 s on 4 vCPUs (AMD EPYC).", "phonopy, phonon dispersion from given force constants (24 atoms): 2 s on 4 vCPUs (AMD EPYC).", "Together these used 137 vCPU-hours."]}}